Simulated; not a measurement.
{"formula": "La2Ag4InSn3", "space_group": "P-4m2", "property": "optical response and colour of a metal", "method": {"name": "r²SCAN", "program": "dft", "known_error": "In our tests on 21 metals, its reflectance near 633 nm missed the measured one by 4 percentage points in the median, but by 19 to 28 in copper, TiN and AuAl₂, and in an earlier test by 38 in VN."}, "notes": ["The spectrum is that of independent particles, without local fields or spin–orbit coupling. The free electrons' damping isn't calculated, but taken as 0.1 eV. The transitions between bands are smeared by 0.1 eV, and their lifetimes, which would smooth peaks and dips, are left out.", "A reflectance is a flat surface's at normal incidence, and the colour is that of its mirror reflection in daylight. They and ε are means over polarisations. The film is free-standing and has that mean ε, and the sunlight is AM1.5G. The sphere is far smaller than the wavelength, and a value for a range is a mean over photon energy.", "r²SCAN puts the filled d bands of Ag too high, so any transitions from them begin too low, in a true metal by some tenths of an eV. r²SCAN misplaces the f levels of La, so the transitions from or to them are unreliable.", "The lowest plasmon is taken as the first energy at which ε₁ rises through zero with an ε₂ under 2, or under 5 if that zero is sharp. The strongest peak of energy loss can lie far higher. Over 8 eV ε₁ often grazes zero, so the plasmon can be many eV wide, and another zero could have counted. Its energy hasn't been tested against measurement."], "values": {"unscreened_plasma_energy_of_free_electrons_eV": 3.87, "least_unscreened_plasma_energy_over_polarisations_eV": 2.91, "polarisation_of_plasmon_and_onset": "across c", "lowest_plasmon_eV": 11.67, "interband_onset_eV": null, "reflectance_percent": {"450 nm": 49, "550 nm": 51, "633 nm": 53, "650 nm": 54}, "permittivity_at_633_nm": {"ε1": -1.1, "ε2": 18}, "interband_ε2": {"0.5 eV": 57, "0.75 eV": 36, "1 eV": 20, "1.25 eV": 22, "1.5 eV": 22, "2 eV": 18, "3 eV": 13, "5 eV": 6.4}, "plasmonic_quality_−ε1/ε2_at_633_nm": 0.06, "colour_CIELAB": {"L*": 77, "a*": 0, "b*": 2, "C*": 2}, "sunlight_absorbed_by_an_opaque_piece_percent": 43, "daylight_through_a_10_nm_film_percent": 26, "width_of_hyperbolic_range_eV": 0.0, "absorption_of_a_small_sphere_in_water_um2_per_um3": {"400 to 700 nm": 17, "700 to 1350 nm": 6.3}, "mean_interband_ε2_from_800_to_2500_nm": 29}, "structure": {"cell": {"a": 4.55, "c": 11.819}, "sites": [["La", "2g", 0, 0.5, 0.2393], ["Ag", "1a", 0, 0, 0], ["Ag", "1b", 0.5, 0.5, 0], ["Ag", "2g", 0, 0.5, 0.6398], ["In", "1c", 0.5, 0.5, 0.5], ["Sn", "1d", 0, 0, 0.5], ["Sn", "2g", 0, 0.5, 0.8649]], "relaxed_in": "r²SCAN", "starting_structure": "a calculated one from the Alexandria database"}, "ground_state": {"method": "r²SCAN", "program": "dft", "energy_above_hull_meV_per_atom": 23, "magnetic_order": "none"}, "notes_on_the_results": {"notes": ["The free electrons' plasma energy is 3.87 eV (4.3 across c and 2.9 along c). The plasmon is given for light polarised across c, where the crystal conducts best. That polarisation's ε₁ first rises through zero at 1.19 eV, but with an ε₂ of 23 that is too damped to count as a plasmon. The lowest zero that is sharp, or has little loss, is the plasmon at 11.67 eV.", "For light polarised across c, the ε₂ of the transitions between bands is already over 1 at 0.3 eV, the lowest energy that is looked at, so no onset is given. A clear window, in which it stays under 1 just above the plasmon, is looked for only where the plasmon lies under 5 eV.", "At 633 nm, by axis, ε is −2.1 + 19i across c and 0.95 + 17i along c. Depending on the polarisation, it reflects 55% across c and 50% along c, a contrast of 4 points by the unrounded values.", "The absorption of a small sphere of it in water has no strong, clear peak between 0.5 and 5 eV, but rises to 82 μm² per μm³ by 5 eV. The sphere's plasmon needs ε₁ near −3.5 and a small ε₂.", "From 1.34 eV to 2.94 eV, ε₁ is negative for one polarisation and positive for another, and that is the widest of several such stretches. But to count as hyperbolic it has to be larger in size than ε₂ in both, and no such range is 0.05 eV wide. Within that stretch it comes nearest at 1.48 eV, where ε is −2.3 + 24i across c and 2.7 + 23i along c."]}, "run_times": {"this_property": ["r²SCAN single point with independent-particle optics (10 atoms, 256 k-points, 128-point k-mesh for the optics, 171 bands, k·p interpolation between the k-points): 2.3 min on 4 vCPUs (AMD EPYC)."]}}